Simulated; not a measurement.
{"formula": "NaTbSe2", "space_group": "R-3m", "property": "refractive index and optical absorption", "method": {"name": "r²SCAN+rVV10 by independent particles, moved to HSE06's gap, without excitons, local fields, phonons or spin–orbit coupling", "program": "our DFT code"}, "notes": ["The 4f electrons of Tb are held in the core, so every transition from or to them is missing, and the real crystal can absorb light below these onsets.", "The onsets share the error of HSE06's gap. In our tests on six semiconductors with 4f electrons in the core, HSE06's gap was narrower than the measured one, mostly an edge of absorption, by 0.35 eV on average and by up to 0.6.", "Coordinates of k are in the reciprocal axes of the conventional cell.", "The remaining notes are on the crystal's structure and ground state.", "Tb is calculated as trivalent, with its 4f electrons held in the core, so their moment and levels are left out. Its PAW file is pslibrary's, regenerated with an added f projector that was set by agreement with VASP.", "The gap in r²SCAN+rVV10 is usually too narrow, but the 4f levels that are left out, above all Pr's and Tb's, can really lie inside a wide gap, and make the real one narrower still."], "structure": {"cell": {"a": 4.122, "c": 20.594}, "sites": [["Na", "3a", 0, 0, 0], ["Tb", "3b", 0, 0, 0.5], ["Se", "6c", 0, 0, 0.2446]], "relaxed_in": "r²SCAN+rVV10", "starting_structure": "a calculated one from the Materials Project"}, "values": {"refractive_index_at_long_wavelengths": 2.36, "electronic_permittivity": 5.59, "refractive_index_at_589_nm": 2.52, "refractive_index_at_589_nm_by_polarisation": {"across c": 2.57, "along c": 2.4}, "birefringence_at_long_wavelengths": 0.131, "birefringence_at_589_nm": 0.177, "abbe_number": 11, "onset_of_direct_absorption_at_1_per_μm_eV": 3.6, "onset_above_band_gap_eV": 1.01, "onset_of_direct_absorption_at_10_per_μm_eV": 3.66, "direct_absorption_at_589_nm_per_μm": 0, "efficiency_of_an_ideal_solar_cell_0.5_μm_thick_by_direct_absorption_percent": 0.6}, "ground_state": {"method": "r²SCAN+rVV10", "program": "our DFT code", "energy_above_hull_meV_per_atom": 0, "magnetic_order_without_4f_moments": "none"}, "notes_on_the_results": {"notes": ["Every transition is moved up by 0.53 eV, which makes the least direct gap 3.60 eV, as in HSE06. The band gap in HSE06 is 2.59 eV, and without phonons nothing is absorbed between the two.", "The transition across r²SCAN+rVV10's least direct gap, at the zone-boundary point k = (0, 0.5, 1), is allowed: its Kane energy 2|p|²/m is 2.58 eV, as a mean over polarisations (3.9 across c and 0.00 along c). Another strong transition lies only 0.06 eV higher, and isn't counted.", "The polarisations' onsets lie close together: their spread, from where one reaches 1 per μm to where all do, is 0.03 eV.", "Up to 11 eV, the mean ε₂, smoothed, has peaks of 11 at 4.1 eV and 10 at 6.7 eV.", "Sunlight (AM1.5G) offers 5.1 mA/cm² above the band gap of 2.59 eV, of which a film 500 nm thick on a mirror, with no reflection at its front, absorbs 0.3 by direct transitions. With only the radiative loss of a perfect absorber with that gap, a film's efficiency would be 0.6%. With so indirect a gap a real film also absorbs with a phonon's help, as silicon does, and could be far more efficient."], "on_the_method": {"known_error": "We have no test with 4f electrons held in the core, and in our tests on 54 other crystals with direct gaps over 1.2 eV, it missed the refractive index measured below the gap by 3% on average."}}, "run_times": {"this_property": ["Our DFT code, HSE06 single point with band energies (4 atoms, 108 k-points, bands at 1 k-point): 11 s on 16 vCPUs (AMD EPYC).", "Our DFT code, r²SCAN+rVV10 single point with independent-particle optics, 2 runs (4 atoms, 196 k-points): 10 s (1 k-point for the optics, 14 empty bands) and 1.8 min (25 empty bands) on 4 vCPUs (AMD EPYC).", "Together these used 11 vCPU-minutes."]}}